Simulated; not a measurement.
{"formula": "K2WO2F4", "space_group": "C2/m", "property": "band gap", "method": {"name": "HSE06, without phonons or spin–orbit coupling, but for the values that name the coupling", "program": "dft"}, "notes": ["The change that spin–orbit coupling makes to the gap is from HSE06 made self-consistent with it.", "Coordinates of k are in the reciprocal axes of the conventional cell."], "values": {"band_gap_eV": 4.19, "gap_type": "indirect, but nearly direct", "valence_top_at": "zone-boundary point k = (0, 0, 0.5)", "conduction_bottom_at": "Γ", "least_direct_gap_eV": 4.2, "least_direct_gap_at": "Γ", "band_gap_with_spin_orbit_eV": 4.18, "least_direct_gap_with_spin_orbit_eV": 4.19}, "structure": {"cell": {"a": 10.247, "b": 5.672, "c": 4.674, "beta": 91.28}, "sites": [["K", "4i", 0.3224, 0, 0.6904], ["W", "2a", 0, 0, 0], ["O", "4i", 0.1515, 0, 0.2072], ["F", "8j", 0.07, 0.2439, 0.7629]], "relaxed_in": "r²SCAN", "starting_structure": "a calculated one, made by putting other elements into a structure from the Materials Project or the Crystallography Open Database and relaxing it with the learned potential PET-OMat"}, "ground_state": {"method": "r²SCAN", "program": "dft", "energy_above_hull_meV_per_atom": 119, "band_gap_eV": 2.87, "band_gap_with_spin_orbit_eV": 2.86, "magnetic_order": "none"}, "notes_on_the_results": {"notes": ["The remaining notes are on the crystal's structure and ground state.", "The crystal lies 119 meV per atom above another structure of this formula, one built by analogy with a form of Na₂WO₂F₄, in space group Pbcn."], "on_the_method": {"known_error": "In our tests on 35 oxides of early transition metals to which it gave over 4 eV, HSE06's gap was always wider than the measured one, mostly an edge of absorption, by 1.0 eV on average."}}, "run_times": {"this_property": ["HSE06 single point with band energies, 2 runs (9 atoms): 12 s (30 k-points, bands at 1 k-point) and 13 s (72 k-points, bands at 3 k-points) on 16 vCPUs (Intel Xeon).", "HSE06+SOC single point with band energies (9 atoms, 30 k-points, bands at 1 k-point): 1.7 min on 16 vCPUs (Intel Xeon).", "Together these used 34 vCPU-minutes."]}}